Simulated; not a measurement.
{"material": "amorphous Zr₇₁Sr₂₀Hf₉ oxide", "family": "amorphous high-κ oxides", "design": {"base": "Zr", "second": "Sr", "second_percent": 20, "third": "Hf", "third_percent": 9, "fourth": null, "fourth_percent": 0, "nitrogen": 0}, "nominal_atomic_percent": {"Hf": 3.21, "O": 64.29, "Sr": 7.14, "Zr": 25.36}, "method": "One cell of this glass, which learned potentials quenched from the melt and DFT then relaxed. One cell's values scatter about the glass's. Springs kept the hot anions from pairing. So fast a quench leaves more disorder than a real glass has, and the composition may really crystallise or unmix. VASP then calculated the cells in r²SCAN+rVV10 at one k-point, without spin. A cell counts as relaxed if no force is over 0.15 eV/Å. A learned potential proposes how the ions follow a strain or a field, and directions in which it slides are pinned. That can leave one cell's modulus a fifth too high. The moduli are Voigt's averages, an upper bound. Neighbours are counted within 1.32 times the cation's usual distance to its three nearest anions, and their means are over the cations. The mean bond length averages each kind of bond's median. The formation energy is from the elements' crystals and molecules, whose runs had their own cutoff and k-meshes, with no correction. The electrons' responses are plain r²SCAN's. The spectrum is of independent electrons on a finer mesh, with the empty bands raised by HSE06's shift. Tauc's line is fitted where α is 30,000 to 200,000 per cm, and no gap is given where it ends well below the cells' lowest transitions. The index is at 633 nm, from ε∞ in a finite field, with that spectrum's dispersion.", "check_against_measurements": {"summary": "Against measurements on dense films and bulk glasses of oxides and oxynitrides, this method's mean error, and its root-mean-square error in a change, were: density 1% low and 5% (45 cases); Young's modulus 18% low and 21% (29 cases); index 1% high and 3% (34 cases); dielectric constant κ 3% low and 37% (76 cases); Tauc gap 13% low and 23% (31 cases, and 1 with no value). Over amorphous materials of all sorts, they were 1% high and 2% for 50 bond lengths, and 1% high and 13% for 53 coordination numbers. No formation energy or thermal conductivity was compared.", "properties": {"density": {"bar": "met", "least_change_taken_as_resolved": "12%"}, "Young's modulus": {"bar": "missed, with an error in a change of 21% (23% among films), against a bar of 11% and 64% for predicting no change", "least_change_taken_as_resolved": "26%"}, "refractive index": {"bar": "missed, with an error in a change of 4.1% among films, against a bar of 3.5% and 19% for predicting no change", "least_change_taken_as_resolved": "7%"}, "dielectric constant κ": {"bar": "missed, with an error in a change of 37% (45% among films), against a bar of 15% and 90% for predicting no change", "least_change_taken_as_resolved": "57%"}, "Tauc gap": {"bar": "missed, with an error in a change of 23%, against a bar of 9% and 39% for predicting no change", "least_change_taken_as_resolved": "26%"}, "mean bond length": {"bar": "missed, with an error in a change of 2.7% among films, against a bar of 2% and 22% for predicting no change", "least_change_taken_as_resolved": "4%"}, "mean coordination number": {"bar": "missed, with an error in a change of 13% (15% among films), against a bar of 10% and 69% for predicting no change", "least_change_taken_as_resolved": "17%"}}}, "known_limit": "In the comparison with measurements, five of nine films with much La or Zr had a calculated κ of 1.6 to 1.8 times the measured one, though two of LaLuO₃ had a third too little. So a rise in κ that comes from adding either may not be real.", "atoms_in_the_cell": {"Hf": 3, "O": 63, "Sr": 7, "Zr": 25}, "density_g_per_cm3": 5.507, "youngs_modulus_gpa": 113.295, "mean_coordination": 6.343, "mean_bond_length_angstrom": 2.212, "formation_energy_ev_per_atom": -3.626, "static_dielectric_constant": 19.953, "refractive_index": 2.069, "tauc_gap_ev": 5.358, "bulk_modulus_gpa": 107.125, "shear_modulus_gpa": 42.794, "electronic_dielectric_constant": 4.146, "hse06_gap_between_levels_at_gamma_ev": 5.291, "failures": [], "structure_from_the_learned_potential": {"cubic_cell_side_angstrom": 11.022, "positions_angstrom": {"Hf": [[3.7, 3.647, 4.273], [8.86, 4.473, 6.832], [2.715, 3.054, 9.664]], "O": [[9.79, 1.638, 10.543], [8.153, 9.483, 2.93], [3.573, 8.794, 4.726], [0.239, 0.908, 3.004], [7.651, 10.602, 10.784], [1.468, 7.55, 9.557], [2.632, 0.166, 2.704], [3.162, 7.265, 0.584], [3.228, 1.558, 8.423], [8.408, 11.022, 5.425], [7.334, 3.661, 10.904], [8.75, 6.89, 1.478], [6.767, 8.173, 0.231], [10.644, 0.013, 7.885], [1.086, 3.888, 10.726], [6.91, 4.795, 7.515], [9.946, 10.535, 1.39], [1.617, 9.324, 1.167], [10.826, 4.043, 5.723], [2.407, 1.831, 0.576], [4.651, 8.102, 9.701], [4.714, 6.293, 7.325], [1.77, 2.819, 3.839], [5.239, 7.793, 2.709], [8.759, 1.594, 3.33], [4.257, 10.237, 0.222], [0.925, 2.55, 8.535], [5.561, 0.027, 2.919], [2.355, 4.908, 8.73], [2.905, 5.065, 3.119], [3.38, 4.487, 0.287], [5.452, 4.278, 5.021], [2.767, 9.826, 8.559], [8.542, 2.867, 5.648], [4.724, 3.544, 9.271], [6.696, 8.243, 5.228], [3.834, 1.627, 4.911], [8.203, 0.095, 8.11], [1.098, 5.79, 1.337], [8.094, 6.389, 9.255], [5.59, 1.771, 0.334], [10.889, 1.285, 5.371], [6.132, 5.399, 1.615], [10.46, 4.96, 8.202], [11.012, 3.567, 2.195], [6.772, 8.688, 8.305], [9.667, 8.911, 10.321], [8.96, 4.487, 3.313], [2.994, 4.158, 6.181], [8.917, 6.137, 5.734], [9.708, 4.873, 0.035], [0.91, 6.753, 6.474], [5.419, 0.057, 8.534], [0.885, 10.823, 10.17], [5.564, 2.28, 6.878], [2.31, 0.095, 6.332], [9.302, 8.61, 6.707], [5.741, 5.76, 10.298], [9.055, 2.775, 8.165], [5.704, 10.588, 5.82], [4.313, 2.893, 2.334], [10.905, 6.72, 3.558], [10.894, 9.328, 4.436]], "Sr": [[6.979, 6.045, 3.976], [2.2, 7.568, 2.932], [10.182, 7.381, 8.637], [3.041, 8.036, 6.964], [8.006, 1.585, 1.133], [6.769, 2.061, 8.989], [6.576, 1.741, 4.607]], "Zr": [[5.874, 9.818, 9.915], [1.549, 0.394, 8.257], [9.603, 10.788, 9.695], [1.858, 0.886, 4.452], [7.522, 9.513, 6.585], [4.957, 4.258, 7.118], [1.162, 4.754, 6.963], [2.635, 9.041, 10.434], [10.198, 2.889, 3.982], [9.629, 10.69, 3.643], [10.2, 5.52, 2.115], [10.395, 7.527, 5.314], [7.822, 5.64, 0.028], [8.525, 8.953, 1.036], [6.157, 6.788, 8.606], [4.286, 0.832, 1.63], [0.973, 0.157, 1.233], [4.348, 0.686, 6.856], [1.973, 5.907, 10.557], [1.97, 3.758, 1.811], [5.333, 9.295, 4.111], [5.33, 3.809, 0.418], [9.392, 1.224, 6.754], [10.366, 3.394, 9.724], [5.154, 7.129, 0.85]]}}, "structure_relaxed_by_dft": {"cubic_cell_side_angstrom": 11.019, "positions_angstrom": {"Hf": [[3.693, 3.643, 4.267], [8.859, 4.47, 6.837], [2.715, 3.039, 9.671]], "O": [[9.795, 1.64, 10.553], [8.144, 9.465, 2.933], [3.58, 8.81, 4.714], [0.233, 0.912, 3.02], [7.652, 10.6, 10.785], [1.459, 7.552, 9.543], [2.625, 0.16, 2.686], [3.143, 7.265, 0.582], [3.235, 1.56, 8.406], [8.423, 11.012, 5.421], [7.34, 3.658, 10.901], [8.751, 6.896, 1.48], [6.766, 8.16, 0.221], [10.643, 11.018, 7.897], [1.085, 3.891, 10.729], [6.905, 4.806, 7.508], [9.943, 10.533, 1.393], [1.593, 9.312, 1.172], [10.828, 4.05, 5.715], [2.418, 1.845, 0.567], [4.645, 8.093, 9.716], [4.704, 6.289, 7.314], [1.775, 2.815, 3.826], [5.231, 7.801, 2.691], [8.757, 1.589, 3.336], [4.245, 10.236, 0.224], [0.93, 2.545, 8.544], [5.563, 0.04, 2.913], [2.346, 4.896, 8.731], [2.907, 5.073, 3.118], [3.378, 4.49, 0.279], [5.45, 4.267, 5.022], [2.78, 9.821, 8.548], [8.549, 2.863, 5.653], [4.721, 3.544, 9.268], [6.693, 8.235, 5.235], [3.832, 1.631, 4.911], [8.199, 0.097, 8.106], [1.095, 5.788, 1.343], [8.089, 6.38, 9.252], [5.59, 1.769, 0.321], [10.912, 1.302, 5.396], [6.139, 5.397, 1.611], [10.45, 4.959, 8.2], [11.004, 3.564, 2.192], [6.758, 8.68, 8.308], [9.672, 8.91, 10.319], [8.95, 4.486, 3.316], [2.99, 4.154, 6.177], [8.916, 6.134, 5.739], [9.71, 4.886, 0.034], [0.907, 6.758, 6.474], [5.421, 0.047, 8.525], [0.913, 10.812, 10.167], [5.578, 2.278, 6.883], [2.314, 0.085, 6.328], [9.292, 8.61, 6.704], [5.735, 5.748, 10.294], [9.054, 2.778, 8.167], [5.72, 10.593, 5.805], [4.326, 2.903, 2.329], [10.899, 6.725, 3.553], [10.891, 9.338, 4.445]], "Sr": [[6.969, 6.035, 3.986], [2.199, 7.571, 2.928], [10.171, 7.384, 8.628], [3.042, 8.041, 6.95], [8.002, 1.598, 1.146], [6.764, 2.057, 8.995], [6.579, 1.756, 4.607]], "Zr": [[5.869, 9.81, 9.916], [1.555, 0.39, 8.244], [9.607, 10.791, 9.706], [1.858, 0.873, 4.451], [7.51, 9.518, 6.596], [4.953, 4.249, 7.115], [1.167, 4.754, 6.966], [2.617, 9.043, 10.429], [10.208, 2.886, 3.988], [9.616, 10.682, 3.639], [10.195, 5.516, 2.113], [10.393, 7.526, 5.31], [7.813, 5.641, 0.035], [8.513, 8.946, 1.029], [6.155, 6.771, 8.598], [4.285, 0.834, 1.619], [0.966, 0.153, 1.238], [4.353, 0.684, 6.847], [1.96, 5.905, 10.55], [1.969, 3.764, 1.809], [5.348, 9.297, 4.098], [5.327, 3.813, 0.419], [9.392, 1.218, 6.755], [10.364, 3.405, 9.728], [5.138, 7.122, 0.838]]}}, "run_times": ["melt and quench on the learned potential PET-MAD-S 1.6 (with VASP's single points, to correct its pressure), 6 runs (98 to 101 atoms): 7,107 to 9,900 s each on 4 vCPUs (AMD EPYC).", "r²SCAN+rVV10 relaxation in VASP, 6 runs (98 to 101 atoms): 303 to 739 s each on 16 vCPUs (AMD EPYC, Intel Xeon).", "r²SCAN response to a field in VASP, 4 runs (98 to 101 atoms): 1,187 to 2,457 s each on 16 vCPUs (AMD EPYC, Intel Xeon).", "r²SCAN+rVV10 force constants in VASP, 4 runs (98 to 101 atoms): 418 to 804 s each on 16 vCPUs (AMD EPYC, Intel Xeon).", "r²SCAN+rVV10 elastic constants in VASP, 6 runs (98 to 101 atoms): 769 to 1,696 s each on 16 vCPUs (AMD EPYC, Intel Xeon).", "HSE06 levels in VASP, 4 runs (98 to 101 atoms): 269 to 376 s each on 16 vCPUs (AMD EPYC).", "r²SCAN optical spectrum in VASP, 4 runs (98 to 101 atoms): 855 to 1,214 s each on 16 vCPUs (AMD EPYC)."]}